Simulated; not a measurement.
{"fragment": "AlH", "formula": "AlH", "face": "Ru(0001)", "about": "Part of a network of reactions for the thermal atomic layer deposition of Ru on itself. The slab was cut from the crystal at rev-vdW-DF2's lattice (a = 2.711, c = 4.276 Å), and is 6.4 Å thick, with its lowest 50% of atoms held. In rev-vdW-DF2's tests of this slab with Cl, CO and an adatom, a finer k-mesh than the energies' moved an energy of adsorption by up to 0.01 eV (0.5%), a wider cell (where the site was the same) by 0.01 eV (0.6%), and more held layers by 0.07 eV (3.3%), where the percentages are of those energies' mean size.", "method": "Plane-wave PAW DFT. rev-vdW-DF2 made the structures and vibrations, from starts that learned potentials proposed, and r²SCAN+rVV10, optB88-vdW and RPBE are single points on those structures. optB88-vdW is close kin to rev-vdW-DF2, so their agreement shows little, and RPBE has no dispersion, so it binds large fragments too weakly. A star marks what is adsorbed. Each fragment is alone in its cell on a clean face, where a film that grows is crowded and rough. Energies are electronic, with no zero-point energy unless they say so. The slab is Ru64, with its lowest 32 atoms held, in a cell of 1.02 nm² by 22.5 Å, with a dipole correction. Its k-mesh is 2×2 shifted for structures and 3×3 shifted for energies, which are extrapolated from a Gaussian smearing of 0.2 eV. Each energy had a search for lower electronic states. rev-vdW-DF2's also tested for a magnet, and the other methods have spin only where it found one. Free molecules and solids were relaxed in rev-vdW-DF2 too, in cells and meshes of their own, and each method has one cutoff for them and the slab. Atoms count as bonded within 1.22 times the sum of their covalent radii plus 0.1 Å, and hollows of different stacking aren't told apart. Wavenumbers are with the slab held still, so by the reduced mass the stretch of a bond to one of its atoms is too low, by up to about half where that atom is much the lighter.", "search": "The learned potential PET-MAD relaxed 32 starts, which were made by docking it at random sites. It then tried 16 changes to the lowest. Another learned potential relaxed 48 more starts. DFT relaxed 4 of the proposed structures.", "known_errors": ["Against 9 binding energies of H, O and small molecules on Ru, Rh and Ir, derived from measurements, the mean absolute error was 0.33 eV (29% of the mean size) in rev-vdW-DF2, 0.49 (43%) in r²SCAN+rVV10, 0.33 (29%) in optB88-vdW and 0.29 (25%) in RPBE. In rev-vdW-DF2, all of them were too strong. RPBE's error is mostly that of NH₃ and two alkanes, which it binds too weakly or not at all. In rev-vdW-DF2, 7 differences between them of over 0.2 eV (0.61 on average) were 25% off, and 100% had the right sign. So rev-vdW-DF2 missed our pass mark (0.2 eV and 25%, with differences under 50% off and 85% right in sign). Trends between faces are barely tested. No measured case had a halogen, a precursor or a large ligand, or was on Mo or a compound.", "In all 26 whole reactions that were checked against tabulated enthalpies (of metal halides, carbonyls and RuO₄), all four methods put the way from the gaseous precursor to the film too far uphill, by a mean 1.6 to 1.9 eV a molecule (47% to 57% of the mean size). Their spread doesn't show this error, and how it's shared among the steps is unknown.", "A random 75 early fragments were searched again, about three times as hard and from another seed. In rev-vdW-DF2 that found a state over 0.1 eV lower (3% of a mean formation energy) in 6 of them, by at most 0.8 eV. The larger ones among them had had about 50 to 65 starts on PET-MAD, where later ones have 112."], "first_starts_that_became_something_else_on_PET-MAD": {"Al* + H*": 16}, "formation_energy_eV": {"reaction": "Al(solid) + 0.5 H2(g) → AlH*", "rev-vdW-DF2": -1.24, "r²SCAN+rVV10": -1.32, "optB88-vdW": -1.26, "RPBE": -0.81, "range": "0.51 eV, 44% of their mean size (0.08 eV without RPBE)", "signs": "agree"}, "in_rev-vdW-DF2": {"bonded": "Al to 3 Ru; H to 1 Ru", "bonds_to_the_slab_Å": {"Al1–Ru(s)": [2.48, 2.48, 2.48], "H2–Ru(s)": [1.7]}, "own_bonds_Å": {"Al1–H2": 1.93}, "bader_charge_e": 0.83, "bader_charges_e": {"Al1": 1.23, "H2": -0.39}, "work_function_eV": {"clean": 5.3, "with_it": 4.87}, "d_band_centre_of_the_bonded_atoms_when_clean_eV": -1.46, "largest_move_of_a_slab_atom_Å": 0.1, "wavenumbers_cm-1": "162 182 294 372 644 1600", "poses_and_their_eV_above_it_on_the_structures_mesh": [["Al to 3 Ru; H to 1 Ru", 0.0], ["Al to 3 Ru", 0.09], ["Al to 3 Ru", 0.12]], "structure_Å": "Al1 0.00 0.00 1.88; H2 -1.67 -0.96 1.73; Ru(s) -1.45 -0.84 0.05; Ru(s) -0.02 1.65 0.03; Ru(s) 1.41 -0.84 0.03"}, "run_times": ["a search for a fragment's poses with the learned potential PET-MAD (66 atoms): 97 s on 16 vCPUs (AMD EPYC).", "relaxations with a learned potential, and not DFT (66 atoms): 5 s on one shared H100.", "rev-vdW-DF2 relaxation of a slab, 5 runs (64 to 66 atoms): 29 to 161 s each on 16 vCPUs (AMD EPYC, Intel Xeon).", "rev-vdW-DF2 single point on a slab, with a search for lower electronic states, 3 runs (64 to 66 atoms): 16 to 490 s each on 16 vCPUs (AMD EPYC).", "r²SCAN+rVV10 single point on a slab, with a search for lower electronic states, 2 runs (64 to 66 atoms): 130 to 304 s each on 16 vCPUs (AMD EPYC, Intel Xeon).", "optB88-vdW single point on a slab, with a search for lower electronic states, 2 runs (64 to 66 atoms): 32 to 74 s each on 16 vCPUs (AMD EPYC).", "RPBE single point on a slab, with a search for lower electronic states, 2 runs (64 to 66 atoms): 24 to 73 s each on 16 vCPUs (AMD EPYC, Intel Xeon).", "rev-vdW-DF2 force constants of an adsorbate by finite differences in the DFT code (66 atoms): 127 s on 16 vCPUs (AMD EPYC)."]}